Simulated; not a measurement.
{"formula": "C12H4O2S5", "space_group": "P-1", "property": "orbital make-up of the electronic states", "method": {"name": "r²SCAN+rVV10, with Löwdin's projections of the states", "program": "our DFT code", "known_error": "In our tests on 61 crystals, our DFT code and VASP agreed within 0.05 eV on a centre and 1 point on a share nine times in ten, but another choice of orbitals often changes a share by 10 to 60% of itself, and typically moves a centre by 0.1 eV, or by 0.3 for an early metal's d and 0.7 for a metal's p."}, "notes": ["Our DFT code projects the states on free atoms' orbitals, made orthogonal by Löwdin's method, and our own script averages over energy, so counts and shares are approximate.", "A shell's centre is the mean energy of the middle 80% of its filled states, over all its element's atoms, and its marks are the means around their 10% and 90% points. Its count includes its share of the bonds, so a formally empty shell has one too.", "Energies are from the valence-band top, and states are counted down to −12 eV. A shell may have gaps between its marks, so its centre is a mean and needn't be a level. Weight in a distant band can pull a mark far out, and the centre too.", "The shares of the highest filled and the lowest empty state are means over any states that are degenerate with them. Those within 0.3 eV can differ, since a flatter band nearby can outweigh that state.", "The rest of the states lies in shells that aren't named, such as most elements' outer s, or in no orbital, as between the atoms."], "caution": "Some of these results are doubtful; see the notes after them.", "values": {"filled_shells": {"C 2p": {"electrons_per_atom": 2.7, "centre_eV": -5.77, "lower_mark_eV": -10.0, "upper_mark_eV": -1.7}, "H 1s": {"electrons_per_atom": 0.7, "centre_eV": -7.41, "lower_mark_eV": -10.6, "upper_mark_eV": -5.1}, "O 2p": {"electrons_per_atom": 4.7, "centre_eV": -4.96, "lower_mark_eV": -8.3, "upper_mark_eV": -3.0}, "S 3p": {"electrons_per_atom": 3.3, "centre_eV": -5.0, "lower_mark_eV": -9.2, "upper_mark_eV": -1.8}}, "shares_within_0.3_eV_of_the_valence_band_top_percent": {"C 2p": 95, "S 3p": 3, "the rest": 2}, "shares_within_0.3_eV_of_the_conduction_band_bottom_percent": {"C 2p": 66, "S 3p": 23, "O 2p": 6, "the rest": 5}, "shares_of_the_highest_filled_state_percent": {"C 2p": 96, "S 3p": 2, "the rest": 2}, "shares_of_the_lowest_empty_state_percent": {"C 2p": 68, "S 3p": 21, "O 2p": 6, "the rest": 5}}, "structure": {"cell": {"a": 7.168, "b": 7.641, "c": 10.747, "alpha": 90.34, "beta": 86.43, "gamma": 85.2}, "sites": [["C", "2i", 0.1276, 0.4275, 0.3663], ["C", "2i", 0.149, 0.253, 0.3965], ["C", "2i", 0.1881, 0.149, 0.2879], ["C", "2i", 0.1932, 0.2431, 0.1785], ["C", "2i", 0.22, 0.1355, 0.0678], ["C", "2i", 0.2334, 0.9572, 0.091], ["C", "2i", 0.2658, 0.8552, 0.9812], ["C", "2i", 0.2729, 0.9606, 0.8745], ["C", "2i", 0.3028, 0.8601, 0.7632], ["C", "2i", 0.3217, 0.68, 0.7865], ["C", "2i", 0.3574, 0.5739, 0.6782], ["C", "2i", 0.3648, 0.6758, 0.574], ["H", "2i", 0.1017, 0.5402, 0.4275], ["H", "2i", 0.1364, 0.2041, 0.4907], ["H", "2i", 0.3779, 0.432, 0.6773], ["H", "2i", 0.3893, 0.634, 0.4779], ["O", "2i", 0.0499, 0.8386, 0.2957], ["O", "2i", 0.3926, 0.8381, 0.2934], ["S", "2i", 0.1513, 0.4624, 0.2088], ["S", "2i", 0.2172, 0.9211, 0.2546], ["S", "2i", 0.2433, 0.1817, 0.9119], ["S", "2i", 0.2995, 0.6335, 0.9442], ["S", "2i", 0.3286, 0.8974, 0.6059]], "relaxed_in": "r²SCAN+rVV10", "starting_structure": "a measured one from the Crystallography Open Database"}, "ground_state": {"method": "r²SCAN+rVV10", "program": "our DFT code", "energy_above_hull_meV_per_atom": 327, "magnetic_order": "none"}, "notes_on_the_results": {"notes": ["What a shell has below the lowest energy that is counted, as in the 2s bands of N, O and F, is left out, so its count can be short. That limit may run through a band here, so the marks and centres of C 2p and H 1s may depend on it.", "The remaining notes are on the crystal's structure and ground state.", "In our tests on crystals of molecules, so narrow a gap in r²SCAN+rVV10 was typically 25 to 40% narrower than HSE06's, which may itself be too narrow."]}, "run_times": {"this_property": ["Our DFT code, r²SCAN+rVV10 single point with density of states (46 atoms, 48 k-points, 384-point k-mesh for the density of states): 2.0 min on 16 vCPUs (AMD EPYC)."]}}